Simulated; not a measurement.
{"formula": "C18H46Cl2N2O2Si2", "space_group": "P-1", "property": "effective masses", "method": {"name": "r²SCAN+rVV10 without spin–orbit coupling or phonons, as the bare bands' conductivity masses, averaged over each edge's carriers at 300 K", "program": "The DFT code and BoltzTraP2 26.3.1"}, "notes": ["A carrier's mass is the harmonic mean over directions.", "The distance to the next band is the least at one k-point, among the states within 0.1 eV of the edge.", "A density-of-states mass gives the effective density of states at 300 K, and can lie under the conductivity mass where a band isn't parabolic.", "Values are capped at 50 mₑ. A heavier mass is only rough, and the interpolation's noise can make it far too light.", "Coordinates of k are in the reciprocal axes of the conventional cell.", "The remaining notes are on the crystal's structure and ground state.", "In a crystal of molecules, the gap in r²SCAN+rVV10 was typically 35 to 45% narrower than by G₀W₀ in our tests."], "caution": "Some of these results are doubtful; see the notes after them.", "values": {"electron_mass_mₑ": 1.3, "electron_masses_by_direction_mₑ": {"at 9° from the normal to the bc plane": 0.82, "at 9° from b": 0.87, "normal to the ab plane": "over 50"}, "electron_density_of_states_mass_mₑ": 1.5, "effective_density_of_conduction_states_at_300_K_per_cm3": 4.5e+19, "conduction_bottom_at": "zone-boundary point k = (0, 0, 0.5)", "distance_to_the_next_conduction_band_eV": 0.29, "hole_mass_mₑ": 18, "hole_masses_by_direction_mₑ": {"at 6° from the normal to the ac plane": 9.8, "at 6° from a": 18, "normal to the ab plane": "over 50"}, "hole_density_of_states_mass_mₑ": 9.8, "effective_density_of_valence_states_at_300_K_per_cm3": 7.6e+20, "valence_top_at": "zone-boundary point k = (0, 0.5, 0.5)", "distance_to_the_next_valence_band_eV": 0.0}, "structure": {"cell": {"a": 6.131, "b": 6.203, "c": 18.475, "alpha": 88.86, "beta": 88.02, "gamma": 62.12}, "sites": [["N", "2i", 0.1785, 0.2468, 0.4347], ["H", "2i", 0.0141, 0.7487, 0.6571], ["H", "2i", 0.0299, 0.2196, 0.6913], ["H", "2i", 0.0344, 0.3885, 0.7666], ["H", "2i", 0.0733, 0.6202, 0.4372], ["H", "2i", 0.0774, 0.9207, 0.8881], ["H", "2i", 0.0817, 0.6261, 0.0888], ["H", "2i", 0.1215, 0.0969, 0.0432], ["H", "2i", 0.1306, 0.1926, 0.1321], ["H", "2i", 0.1415, 0.1215, 0.4632], ["H", "2i", 0.1598, 0.0688, 0.772], ["H", "2i", 0.1756, 0.4547, 0.5622], ["H", "2i", 0.2185, 0.3448, 0.3283], ["H", "2i", 0.27, 0.646, 0.0174], ["H", "2i", 0.275, 0.6145, 0.7814], ["H", "2i", 0.3138, 0.8245, 0.3622], ["H", "2i", 0.2896, 0.4096, 0.8939], ["H", "2i", 0.3598, 0.2089, 0.4469], ["H", "2i", 0.4026, 0.4248, 0.086], ["H", "2i", 0.4, 0.097, 0.8744], ["H", "2i", 0.4319, 0.1886, 0.9619], ["H", "2i", 0.4344, 0.6052, 0.6993], ["H", "2i", 0.4561, 0.0804, 0.6515], ["H", "2i", 0.4999, 0.7177, 0.7777], ["Si", "2i", 0.2987, 0.7326, 0.2182], ["C", "2i", -0.0055, 0.503, 0.541], ["C", "2i", 0.0085, 0.2336, 0.7504], ["C", "2i", 0.1088, 0.0564, 0.1008], ["C", "2i", 0.1726, 0.2137, 0.3557], ["C", "2i", 0.2628, 0.6128, 0.0756], ["C", "2i", 0.3079, 0.7971, 0.1183], ["C", "2i", 0.3581, 0.957, 0.3335], ["C", "2i", 0.4387, 0.226, 0.9038], ["C", "2i", 0.4549, 0.5784, 0.7579], ["O", "2i", 0.3493, 0.9432, 0.2575], ["Cl", "2i", 0.294, 0.8378, 0.5522]], "relaxed_in": "r²SCAN+rVV10", "starting_structure": "a measured one from the Crystallography Open Database"}, "ground_state": {"method": "r²SCAN+rVV10", "program": "dft", "energy_above_hull_meV_per_atom": 122, "magnetic_order": "none"}, "notes_on_the_results": {"notes": ["Electrons, whose edge lies at the zone-boundary point k = (0, 0, 0.5): 0.82 mₑ at 9° from the normal to the bc plane, 0.87 at 9° from b and 57 normal to the ab plane, with a harmonic mean of 1.26. Their density-of-states mass, with all bands and valleys, is 1.47 mₑ. At the edge's own wavevector, the next band lies 0.37 eV higher. Among the states within 0.1 eV of the edge, that vertical distance falls to about 0.29 eV.", "Holes, whose edge lies at the zone-boundary point k = (0, 0.5, 0.5): 9.82 mₑ at 6° from the normal to the ac plane, 17.6 at 6° from a and over 180 normal to the ab plane, with a harmonic mean of 18.3. Their density-of-states mass, with all bands and valleys, is 9.76 mₑ. At the edge's own wavevector, the next band lies 0.05 eV lower. Among the states within 0.1 eV of the edge, that vertical distance falls to zero.", "The remaining notes are on the crystal's structure and ground state.", "Its volume ends 6% smaller than in the measured structure from which it began. The calculation leaves out thermal and zero-point expansion."], "on_the_method": {"known_error": "We have no test on crystals of molecules or on bands as narrow as its holes', whose masses depend strongly on the functional, and whose real carriers often hop as small polarons."}}, "run_times": {"this_property": ["r²SCAN+rVV10 single point with band energies, 6 runs (72 atoms, 16 k-points): from 5 s (bands at 1 k-point) to 70 s (bands at 236 k-points) on 16 vCPUs, summing to 3.7 min.", "BoltzTraP2, band interpolation and Boltzmann transport (72 atoms, 10 bands, 515 irreducible k-points): 7 s on 4 vCPUs (AMD EPYC).", "Together these used 59 vCPU-minutes."]}}